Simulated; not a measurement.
{"material": "amorphous SiO₂/largely crystalline HfO₂ with an oxide layer of 50% Bi and 50% Sc, at 3.6×10¹⁴ cations/cm²", "family": "thinner and thicker dipole layers between amorphous silica and largely crystalline hafnia", "design": {"dopant": "Sc", "codopant": "Bi", "share": 50, "cations": 4}, "added_cations_1e14_per_cm2": {"Bi": 1.81, "Sc": 1.81}, "method": "Learned potentials made this structure. NEP89 quenched the two films, and PET-MAD relaxed them, and then, with every mass set to 25 u, melted the middle of the stack at 5000 K, held it at 3200 K for 4.5 ps, cooled it to 1400 K in 9 ps and then to 100 K, and relaxed it. r²SCAN at 500 eV (PAW, Γ point, dipole correction) then relaxed it for up to 12 steps, towards 0.12 eV/Å. Atoms tagged 0 stayed where the potentials put them, and those tagged 2 moved as one body. The undoped stacks' and crystalline oxides' values were calculated beforehand in the DFT code, with the same PAW files. A threshold shift is the vacuum step of a blank, which is the same stack with a layer of HfO₂, less this stack's. The blank's layer has as many cations as this one. What HSE06 adds to the blank is taken from a blank with eight. No cell was tested for whether bonds still join the silica to the hafnia.", "check_against_measurements": "At this dose the method failed its check. With La, Al and Y, mean shifts from the blank were 0.165 V off, where predicting no shift gives 0.166, though the three came out in the measured order. From the stack with no layer, which wasn't the check's zero, they were 0.05 V off. The measured values were interpolated or scaled from other doses, and the other elements and quantities are unchecked at this one. No measured shift was compared for Bi. Measured with Sc alone, in other stacks: −0.05 V for a whole film of its oxide, with fixed charge taken out (Adachi et al., ECS Transactions 11(4), 157, 2007).", "limits": "There is no silicon channel, gate metal or fixed charge, and the layer was put at the interface by hand. The potentials have no explicit long-range electrostatics. PET-MAD's energies favour large dipoles more than r²SCAN's do, so it probably exaggerates differences between layers. The slab's free faces can set its gap. The melt's height is fixed by an assumed volume for each oxide, which the added thickness mostly repeats.", "note": "This is one small glass. Its step scatters from glass to glass by 0.6 to 1.2 V, depending on the layer, so only the mean of many is a prediction. A state's shares are as the DFT code divides it among the atoms, and another division would give other shares.", "zero_of_the_shifts": "The blank only adds HfO₂ to HfO₂, which should shift nothing, yet its vacuum step lies 0.21 ± 0.05 V from that of the stack with no layer, for an unknown cause. So the zero of these shifts is unsure by about that much, and those from the blank were mostly more negative than the measured ones.", "threshold_shift_of_all_cells_V": {"mean": -0.332, "standard_error": 0.062, "cells": 126, "mean_from_the_stack_with_no_layer": -0.119}, "r2SCAN": {"vacuum_step_hafnia_less_silica_eV": -1.72, "slab_gap_eV": 3.899, "highest_filled_state_shares": {"O": 0.95, "Si": 0.0, "Hf": 0.04, "Bi": 0.0, "Sc": 0.0}, "lowest_empty_state_shares": {"O": 0.43, "Si": 0.0, "Hf": 0.11, "Bi": 0.44, "Sc": 0.0}, "threshold_shift_V": -0.526, "largest_force_left_eV_per_angstrom": 0.072, "dopants": {"Bi": {"effective_coordination_number": 3.68, "oxygen_bond_angstrom": 2.217, "share_of_its_oxygens_on_Si": 0.38, "share_of_its_oxygens_on_Hf": 0.88}, "Sc": {"effective_coordination_number": 4.99, "oxygen_bond_angstrom": 2.071, "share_of_its_oxygens_on_Si": 0.33, "share_of_its_oxygens_on_Hf": 0.89}}, "Si_O_Si_bridges": 42, "oxygens_on_one_Si": 12, "O_O_bonds": 0}, "structure_from_the_learned_potentials": {"cell_angstrom": [10.5, 10.5, 28.0], "elements": "O O O O Si Si O Si Si Si Si O O Si O O O O Si O O O Si O O O Si Si O Si Si Si Si O O O O Si O O O Si O Si O O O O Si O O O O O O Si Si O Si O O O O O Si O O O O Si O O Hf O O O O O O O O O O O O O O Hf O Hf O Hf O O Hf O O O O O Hf Hf O Hf O O O O O Hf O Hf Hf Hf O Hf O Hf O Hf O O O O O O Hf Hf Hf O Hf O O O Hf Hf Hf O O O O Hf Hf O Bi Sc O O Bi O O O O Sc", "tags": "1110011010111111010010010010010001010111011110111000001101001110101001011121111211222112221122121211212122222221122212121212111222121121211211121111111111", "positions_angstrom": [[1.585, 4.469, 11.207], [1.967, 9.0, 10.669], [1.908, 2.548, 12.98], [1.158, 9.436, 7.274], [10.282, 9.322, 8.08], [7.39, 6.475, 12.228], [5.88, 0.09, 12.516], [3.871, 9.848, 6.588], [0.964, 3.775, 12.554], [7.702, 5.45, 6.54], [3.597, 0.34, 9.401], [3.982, 6.649, 10.957], [0.801, 6.69, 10.039], [9.285, 8.37, 13.084], [4.319, 8.501, 12.745], [9.994, 3.222, 12.159], [6.388, 6.367, 6.341], [3.118, 0.277, 12.846], [8.786, 3.986, 8.933], [4.925, 8.612, 6.418], [10.286, 4.453, 9.227], [4.45, 1.598, 8.91], [5.206, 7.167, 7.101], [0.663, 0.485, 11.931], [5.641, 7.363, 8.666], [8.546, 9.056, 5.5], [3.575, 7.12, 12.459], [4.771, 2.083, 7.397], [7.656, 3.997, 5.806], [1.116, 5.111, 9.807], [1.164, 9.407, 5.662], [3.706, 4.853, 7.997], [9.131, 0.048, 5.903], [4.832, 4.961, 9.185], [3.899, 6.18, 7.061], [8.104, 3.532, 10.327], [9.299, 10.493, 7.533], [8.52, 3.821, 11.888], [2.049, 6.101, 16.196], [7.822, 8.02, 12.468], [9.624, 7.906, 7.62], [1.095, 10.381, 10.513], [1.893, 7.25, 12.447], [9.348, 1.992, 17.866], [4.344, 10.116, 10.605], [0.422, 7.996, 5.254], [2.106, 0.895, 9.773], [6.49, 6.307, 10.913], [5.241, 6.358, 9.918], [3.931, 3.467, 7.165], [6.352, 2.299, 7.264], [4.395, 0.877, 6.354], [0.125, 0.099, 5.197], [2.744, 9.601, 5.404], [9.136, 9.725, 13.939], [1.683, 0.96, 13.144], [9.46, 7.758, 5.984], [10.204, 8.39, 11.769], [7.792, 2.586, 6.611], [8.871, 6.288, 5.764], [8.639, 5.465, 12.008], [8.27, 5.525, 15.879], [9.814, 7.2, 14.064], [8.246, 1.367, 5.621], [4.408, 10.043, 12.214], [8.867, 2.793, 7.822], [1.036, 0.586, 14.559], [2.251, 5.004, 8.695], [7.91, 5.144, 8.145], [1.04, 7.786, 11.157], [3.472, 9.816, 8.176], [10.38, 9.804, 9.61], [1.243, 6.624, 14.457], [6.161, 8.928, 15.178], [1.546, 9.332, 22.8], [6.943, 7.235, 17.644], [8.849, 8.454, 16.4], [3.454, 0.649, 17.178], [9.179, 3.65, 17.606], [6.788, 5.834, 22.803], [3.93, 7.876, 17.068], [6.346, 0.566, 16.942], [1.86, 7.582, 20.984], [9.603, 9.337, 22.751], [9.6, 5.842, 22.758], [4.862, 3.56, 14.666], [1.273, 8.454, 15.504], [5.641, 0.585, 22.372], [4.39, 4.092, 20.79], [8.232, 5.838, 21.281], [8.586, 5.792, 19.034], [4.965, 7.258, 18.712], [4.39, 0.585, 20.785], [7.116, 4.087, 20.988], [8.808, 7.877, 18.314], [7.115, 0.586, 20.987], [3.257, 5.932, 19.086], [4.346, 5.844, 22.748], [5.713, 5.303, 18.695], [6.77, 3.26, 16.36], [5.644, 4.086, 22.375], [6.418, 0.624, 18.902], [7.114, 7.586, 20.99], [7.336, 4.859, 17.486], [1.864, 0.585, 20.983], [9.643, 0.586, 20.797], [9.602, 2.336, 22.752], [6.789, 9.336, 22.803], [1.861, 4.088, 20.978], [2.978, 9.334, 21.267], [4.347, 9.337, 22.74], [1.978, 0.619, 18.571], [4.818, 9.725, 16.574], [0.398, 0.584, 22.378], [9.642, 4.088, 20.798], [5.64, 7.585, 22.376], [5.747, 5.801, 15.989], [0.398, 4.085, 22.379], [8.069, 9.479, 19.182], [0.396, 7.583, 22.382], [2.609, 9.238, 19.127], [1.545, 5.831, 22.802], [0.748, 9.814, 17.519], [1.545, 2.338, 22.794], [0.348, 1.902, 18.468], [5.411, 2.394, 18.518], [4.966, 2.268, 16.311], [2.981, 5.836, 21.27], [8.23, 9.336, 21.279], [4.348, 2.337, 22.739], [4.1, 3.975, 18.764], [6.789, 2.336, 22.799], [9.237, 1.044, 16.559], [5.408, 9.331, 18.579], [8.233, 2.336, 21.278], [1.823, 7.97, 17.413], [2.98, 2.337, 21.265], [8.136, 1.833, 18.993], [2.839, 2.417, 19.242], [9.643, 7.583, 20.797], [0.231, 7.044, 18.17], [7.255, 7.23, 15.511], [10.286, 10.022, 15.692], [4.39, 7.584, 20.787], [6.851, 0.369, 14.277], [6.712, 4.27, 14.546], [3.499, 6.241, 13.81], [6.681, 6.164, 13.655], [0.077, 4.809, 18.768], [0.916, 4.807, 13.772], [4.814, 0.7, 15.034], [7.481, 3.292, 12.988], [3.593, 3.706, 16.874], [3.907, 5.193, 15.489]]}, "structure_after_r2SCAN": {"cell_angstrom": [10.5, 10.5, 28.0], "elements": "O O O O Si Si O Si Si Si Si O O Si O O O O Si O O O Si O O O Si Si O Si Si Si Si O O O O Si O O O Si O Si O O O O Si O O O O O O Si Si O Si O O O O O Si O O O O Si O O Hf O O O O O O O O O O O O O O Hf O Hf O Hf O O Hf O O O O O Hf Hf O Hf O O O O O Hf O Hf Hf Hf O Hf O Hf O Hf O O O O O O Hf Hf Hf O Hf O O O Hf Hf Hf O O O O Hf Hf O Bi Sc O O Bi O O O O Sc", "tags": "1110011010111111010010010010010001010111011110111000001101001110101001011121111211222112221122121211212122222221122212121212111222121121211211121111111111", "positions_angstrom": [[1.66, 4.314, 11.181], [2.035, 8.915, 10.665], [1.941, 2.427, 13.032], [1.158, 9.436, 7.274], [10.282, 9.322, 8.08], [7.496, 6.371, 12.222], [6.003, -0.036, 12.535], [3.871, 9.848, 6.588], [1.013, 3.634, 12.521], [7.702, 5.45, 6.54], [3.644, 0.315, 9.418], [4.048, 6.589, 10.979], [0.847, 6.594, 10.151], [9.391, 8.238, 13.137], [4.415, 8.419, 12.765], [10.055, 3.087, 12.082], [6.388, 6.367, 6.341], [3.248, 0.209, 12.865], [8.786, 3.986, 8.933], [4.925, 8.612, 6.418], [10.286, 4.434, 9.251], [4.45, 1.598, 8.91], [5.206, 7.167, 7.101], [0.751, 0.356, 11.983], [5.641, 7.363, 8.666], [8.546, 9.056, 5.5], [3.691, 7.022, 12.502], [4.771, 2.083, 7.397], [7.656, 3.997, 5.806], [1.143, 5.034, 9.834], [1.164, 9.407, 5.662], [3.706, 4.853, 7.997], [9.131, 0.048, 5.903], [4.858, 4.95, 9.166], [3.899, 6.18, 7.061], [8.1, 3.468, 10.302], [9.299, 10.493, 7.533], [8.587, 3.718, 11.844], [2.241, 5.888, 16.202], [7.946, 7.911, 12.469], [9.624, 7.906, 7.62], [1.15, 10.295, 10.534], [2.013, 7.18, 12.517], [9.601, 1.764, 17.948], [4.428, 10.08, 10.604], [0.422, 7.996, 5.254], [2.156, 0.839, 9.835], [6.547, 6.255, 10.925], [5.296, 6.329, 9.916], [3.931, 3.467, 7.165], [6.352, 2.299, 7.264], [4.395, 0.877, 6.354], [0.125, 0.099, 5.197], [2.744, 9.601, 5.404], [9.246, 9.559, 14.046], [1.787, 0.828, 13.175], [9.46, 7.758, 5.984], [10.338, 8.328, 11.858], [7.792, 2.586, 6.611], [8.871, 6.288, 5.764], [8.737, 5.363, 11.946], [8.506, 5.305, 15.919], [9.891, 7.052, 14.119], [8.246, 1.367, 5.621], [4.518, 9.96, 12.213], [8.867, 2.793, 7.822], [1.194, 0.386, 14.598], [2.251, 5.004, 8.695], [7.91, 5.144, 8.145], [1.15, 7.707, 11.225], [3.472, 9.816, 8.176], [10.422, 9.762, 9.623], [1.382, 6.438, 14.49], [6.426, 8.738, 15.242], [1.834, 9.076, 22.884], [7.209, 6.996, 17.698], [9.118, 8.229, 16.501], [3.703, 0.415, 17.268], [9.408, 3.413, 17.667], [7.077, 5.578, 22.887], [4.162, 7.649, 17.129], [6.571, 0.37, 17.016], [2.149, 7.325, 21.067], [9.892, 9.081, 22.834], [9.888, 5.585, 22.842], [5.058, 3.383, 14.732], [1.448, 8.237, 15.555], [5.929, 0.328, 22.456], [4.679, 3.835, 20.874], [8.521, 5.581, 21.365], [8.848, 5.534, 19.113], [5.213, 7.024, 18.768], [4.679, 0.328, 20.869], [7.404, 3.83, 21.071], [9.056, 7.625, 18.398], [7.403, 0.329, 21.071], [3.525, 5.696, 19.167], [4.635, 5.588, 22.832], [5.974, 5.075, 18.754], [6.99, 3.058, 16.39], [5.933, 3.829, 22.459], [6.675, 0.384, 18.973], [7.403, 7.33, 21.074], [7.58, 4.632, 17.526], [2.152, 0.328, 21.067], [9.931, 0.329, 20.881], [9.891, 2.079, 22.836], [7.078, 9.08, 22.887], [2.149, 3.832, 21.062], [3.267, 9.077, 21.351], [4.636, 9.08, 22.824], [2.238, 0.379, 18.658], [5.073, 9.508, 16.64], [0.686, 0.327, 22.462], [9.93, 3.832, 20.882], [5.928, 7.329, 22.46], [5.986, 5.619, 16.018], [0.687, 3.828, 22.463], [8.344, 9.226, 19.267], [0.684, 7.326, 22.465], [2.865, 8.993, 19.199], [1.833, 5.574, 22.885], [1.01, 9.594, 17.578], [1.834, 2.081, 22.878], [0.608, 1.697, 18.537], [5.674, 2.172, 18.589], [5.189, 2.071, 16.368], [3.269, 5.579, 21.354], [8.519, 9.08, 21.363], [4.636, 2.08, 22.823], [4.371, 3.734, 18.843], [7.077, 2.079, 22.883], [9.471, 0.813, 16.654], [5.681, 9.088, 18.642], [8.521, 2.079, 21.362], [2.053, 7.745, 17.458], [3.268, 2.081, 21.349], [8.405, 1.587, 19.08], [3.117, 2.165, 19.326], [9.931, 7.326, 20.881], [0.486, 6.793, 18.232], [7.548, 7.041, 15.552], [10.489, 9.806, 15.764], [4.678, 7.328, 20.871], [7.025, 0.197, 14.276], [6.907, 4.111, 14.583], [3.64, 6.103, 13.834], [6.883, 6.018, 13.687], [0.33, 4.544, 18.828], [0.941, 4.694, 13.719], [5.018, 0.488, 15.106], [7.588, 3.182, 12.97], [3.856, 3.546, 16.953], [4.13, 5.029, 15.54]]}, "run_times": ["melt and quench of 2 cells with the learned potential PET-MAD, 64 runs (154 atoms): 2,175 to 4,203 s each on 4 vCPUs (AMD EPYC, Intel Xeon).", "r²SCAN relaxation, 128 runs (154 atoms): 75 to 1,168 s each on 16 vCPUs (AMD EPYC, Intel Xeon).", "HSE06 single point, 4 runs (154 atoms): 345 to 671 s each on 16 vCPUs (AMD EPYC, Intel Xeon)."]}